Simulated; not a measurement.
{"formula": "Fe3Al2Si3O12", "space_group": "Ia-3d", "property": "relaxed structure and ground state", "method": {"name": "r²SCAN+rVV10", "program": "dft", "in_general": "The crystal is relaxed with density functional theory in a plane-wave PAW code, using r²SCAN+rVV10, with spin. That is r²SCAN, a meta-GGA functional, with the nonlocal rVV10 term for dispersion forces. DFT starts from a learned potential's guess (PET-MAD or PET-OMat) where that lies near the starting structure, and from the starting structure too where the guess goes far. A few collinear magnetic orders are tried wherever a moment survives, and the relaxation keeps the starting symmetry unless such an order lowers it. All this is at 0 K, for perfectly ordered crystals, without zero-point energy, spin–orbit coupling or a Hubbard U."}, "caution": "Some of these results are doubtful; see the notes after them.", "structure": {"cell": {"a": 11.484}, "sites": [["Fe", "24c", 0.125, 0, 0.25], ["Al", "16a", 0, 0, 0], ["Si", "24d", 0.375, 0, 0.25], ["O", "96h", 0.0341, 0.0498, 0.6526]], "relaxed_in": "r²SCAN+rVV10", "starting_structure": "a measured one from the Crystallography Open Database", "before_relaxation": {"space_group": "Ia-3d", "cell": {"a": 11.525}, "sites": [["Fe", "24c", 0.125, 0, 0.25], ["Al", "16a", 0, 0, 0], ["Si", "24d", 0.375, 0, 0.25], ["O", "96h", 0.034, 0.049, 0.6528]]}}, "values": {"volume_Å3_per_atom": 9.47, "density_g_per_cm3": 4.37, "formation_energy_eV_per_atom": -2.612, "cohesive_energy_eV_per_atom": 6.16, "band_gap_eV": 0.84, "least_direct_gap_eV": 0.84, "magnetic_order": "ferrimagnetic", "net_spin_moment_μB_per_formula_unit": 4.0, "largest_atomic_spin_moment_μB": 3.53}, "measured": ["Measured at 293 K: a = 11.525 Å (Physics and Chemistry of Minerals 19, 121, 1992; COD 9006109). That crystal was made under high pressure. The relaxed volume is 1.1% smaller. In the measured cell, the relaxed fractional coordinates put every atom within 0.01 Å of its measured place."], "notes_on_the_results": {"notes": ["Relaxed Fe₃Al₂Si₃O₁₂: space group Ia-3d, 80 atoms in the primitive cell, 9.47 Å³ per atom, 4.37 g/cm³", "Neighbours: Fe has 8 O (4 at 2.22 and 4 at 2.35 Å). Al has 6 O at 1.88 Å [AlO₆ octahedron]. Si has 4 O at 1.63 Å [SiO₄ tetrahedron, angles 101 to 114°]. O has 1 Si at 1.63 Å, 1 Al at 1.88 Å (Si–O–Al 132°) and 2 Fe at 2.22 and 2.35 Å. The shortest Fe–Si distance is 2.87 Å, Fe–Al 3.21 Å, Al–Si 3.21 Å, Fe–Fe 3.52 Å and Si–Si 3.52 Å.", "Formation energy: −2.612 eV per atom, from ferromagnetic bcc Fe (space group Im-3m), fcc Al (space group Fm-3m), Si (space group Fd-3m) and O₂ molecules.", "Magnetism: undecided, since the lowest states are too close to rank with confidence. One has opposed spins and no net moment, and the results here are for another, which is ferrimagnetic, with a net moment of 4.00 μB per formula unit (μ₀M = 0.246 T). Spins are opposed in half of the Fe–Fe pairs at 3.52 Å. The moments within atomic spheres, whose radii are about 0.4 of each atom's shortest bond and so grow with it, are Fe 3.53, 3.49 and −3.50; O 0.06, 0.00 and −0.05 μB.", "This is the lowest state found from 22 collinear starts. On the structure to which parallel spins first relaxed, rougher runs with fewer k-points give the states these energies in meV per Fe, by the share of Fe–Fe pairs that are opposed: 2/3 at 3.52 Å, 1/3 at 5.37 Å and 2/3 at 5.74 Å, −9.2; 7/12 at 3.52 Å, half at 5.37 Å and 1/3 at 5.74 Å, −8.9; 2/3 at 3.52 Å, 5/12 at 5.37 Å and 2/3 at 5.74 Å, −8.9; half at 3.52 Å, half at 5.37 Å and 1/3 at 5.74 Å, −8.6; this order (half at 3.52 Å, half at 5.37 Å and none at 5.74 Å), −8.6; parallel, 0. With each relaxed and with the full k-points, this state lies 4.0 meV per Fe below parallel spins. The order that is lowest in the list has no final run to set against this one, so the pattern of the opposed spins is in doubt. The list leaves out further states, from −8.6 up.", "Parallel spins gain 11.9 meV per Fe by a distortion that changes the crystal's symmetry, to which an opposed order led, and the comparison allows for that.", "This order shifts atoms by up to 0.05 Å, which is averaged out in the structure above.", "Band gap (r²SCAN+rVV10): 0.84 eV, direct, at N. Both edges belong to the minority spin. The valence bands are as high at H, to within 0.01 eV."], "on_the_method": {"caveats": ["The order that is lowest in the list has no final run to set against this one, so the pattern of the opposed spins is in doubt.", "Its ground state is ferrimagnetic by opposed spins, unequal in size or number, on sites that are all alike in the starting structure."]}}, "run_times": {"this_calculation": ["The learned potential PET-OMat, first guess at the structure, which DFT may not use (80 atoms): 12 s on 4 vCPUs (Intel Xeon).", "r²SCAN+rVV10 single point, 32 runs: from 9 s (80 atoms, 3×3×3 k-mesh, light settings) to 3.1 min (80 atoms, 4×4×4 k-mesh, spin-polarised) on 16 vCPUs, summing to 38 min.", "r²SCAN+rVV10 relaxation, 5 runs (spin-polarised): from 84 s to 5.0 min (both of those: 80 atoms, 3×3×3 k-mesh, 6 steps) on 16 vCPUs, summing to 18 min.", "r²SCAN+rVV10 single point with band energies, 3 runs (80 atoms, 4×4×4 k-mesh, spin-polarised): from 2.7 min (bands at 6 k-points) to 4.5 min (bands at 51 k-points) on 16 vCPUs, summing to 11 min.", "Together these used 18 vCPU-hours."]}}